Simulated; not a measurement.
{"layers_of": "PF3", "formula": "PF3", "series": "Only the coverage changes.", "face": "Rh(111)", "about": "Part of a network of reactions for the thermal atomic layer deposition of Rh on itself. The slab was cut from the crystal at rev-vdW-DF2's lattice (a = 3.811 Å), and is 6.6 Å thick, with its lowest 50% of atoms held. In rev-vdW-DF2's tests of this slab with Cl, CO and an adatom, a finer k-mesh than the energies' moved an energy of adsorption by up to 0.01 eV (0.6%), a wider cell (where the site was the same) by 0.04 eV (2.1%), and more held layers by 0.06 eV (3.0%), where the percentages are of those energies' mean size. The clean slab has no moment in rev-vdW-DF2, but r²SCAN+rVV10 has a magnetic state that is 3 meV an atom lower, which isn't used.", "method": "Plane-wave PAW DFT in our DFT code. rev-vdW-DF2 made the structures and vibrations, from starts that learned potentials proposed, and r²SCAN+rVV10, optB88-vdW and RPBE are single points on those structures. optB88-vdW is close kin to rev-vdW-DF2, so their agreement shows little. RPBE has no dispersion, so it binds large fragments too weakly, to the slab and to each other. A star marks what is adsorbed. Energies are electronic, with no zero-point energy unless they say so. PET-MAD ran with D3 dispersion. The slab is Rh64, with its lowest 32 atoms held, in a cell of 1.01 nm² by 22.5 Å, with a dipole correction. Its k-mesh is 2×2 shifted for structures and 3×3 shifted for energies, which are extrapolated from a Gaussian smearing of 0.2 eV. Each energy had a search for lower electronic states. rev-vdW-DF2's also tested for a magnet, and the other methods have spin only where it found one. Each layer is the lowest that was found with every copy whole and touching the slab, and with no atom of the slab over about 1.8 Å from its site. It has to repeat with the cell, so an order that doesn't fit is missed. Copies may not come within bonding distance, of about 1.25 single bonds, except by metal, Si or B atoms, or as bare P. Nothing here tests a layer against breaking up, or against a compound of the film.", "known_errors": ["Against 9 binding energies of H, O and small molecules on Ru, Rh and Ir, derived from measurements, the mean absolute error was 0.33 eV (29% of the mean size) in rev-vdW-DF2, 0.49 (43%) in r²SCAN+rVV10, 0.33 (29%) in optB88-vdW and 0.29 (25%) in RPBE. In rev-vdW-DF2, all of them were too strong. RPBE's error is mostly that of NH₃ and two alkanes, which it binds too weakly or not at all. In rev-vdW-DF2, 7 differences between them of over 0.2 eV (0.61 on average) were 25% off, and 100% had the right sign. So rev-vdW-DF2 missed our pass mark (0.2 eV and 25%, with differences under 50% off and 85% right in sign). Trends between faces are barely tested. No measured case had a halogen, a precursor or a large ligand, or was on Mo or a compound.", "Against the 7 densest layers seen in vacuum on Ru and Rh, the mean absolute error was 0.10 of a layer (17% of the mean size) in rev-vdW-DF2, 0.14 (23%) in r²SCAN+rVV10, 0.10 (17%) in optB88-vdW and 0.08 (14%) in RPBE. Ours end where one more molecule binds by under 30 kT, partly at assumed temperatures, and Cl's and Br's were 56% and 31% too dense in rev-vdW-DF2, though slow sticking may limit the measured ones. Against 2 measured falls of binding with coverage on Ru, the mean absolute error was 0.18 eV (41% of the mean size) in rev-vdW-DF2, 0.15 (34%) in r²SCAN+rVV10, 0.18 (40%) in optB88-vdW and 0.07 (16%) in RPBE. So rev-vdW-DF2 met our pass mark (20% in the layers, and 0.2 eV and 50% in the falls). No measured case was of a large ligand, or on Mo or a compound.", "For 42 random fragments and faces, a search twice as long from another seed differed by 0.010 eV a copy on average over 216 counts (4% of their mean change with coverage), and 0.24 at worst, where no atom of the slab had moved by over 0.8 Å. Where one had, it was 0.037 eV a copy on average over 69 counts (11% of their mean change with coverage), and 0.23 at worst.", "In 54 random cases with no spin in the narrower cells, VASP's r²SCAN+rVV10 gave the changes in a copy's mean energy with coverage within 0.011 eV of this program's on average (2.4% of their mean size), and 0.05 eV at worst."], "search": "At each count the learned potential PET-MAD began 80 to 96 relaxations, of ordered and random arrangements and of changes to the lowest. Another learned potential also ranked the lowest, with short anneals. DFT relaxed up to 5 of each count, and a lower one may exist.", "reaction": "PF3(g) → PF3*", "how_to_read": "A further copy's energy is the mean for those added since the row before. Structures have z from the clean slab's highest atom. Only the last listed copy vibrates, with everything else still, and it needn't be a typical one.", "clean_face_in_rev-vdW-DF2": {"sides_Å": [[10.78, 0.0], [-5.39, 9.34]], "repeats_of_its_smallest_cell": 16, "work_function_eV": 5.43, "highest_atoms_Å": "Rh -0.01 0.00 -2.17; Rh -1.35 2.34 -2.17; Rh -2.70 4.67 -2.17; Rh -4.05 7.00 -2.17; Rh 2.69 0.00 -2.17; Rh 1.34 2.34 -2.17; Rh -0.01 4.67 -2.17; Rh -1.35 7.01 -2.17; Rh 5.38 0.00 -2.17; Rh 4.04 2.34 -2.17; Rh 2.69 4.67 -2.17; Rh 1.34 7.01 -2.17; Rh 8.08 0.00 -2.17; Rh 6.73 2.34 -2.17; Rh 5.38 4.67 -2.17; Rh 4.04 7.01 -2.17; Rh -0.01 1.56 0.00; Rh -1.35 3.89 0.00; Rh -2.70 6.23 0.00; Rh -4.05 8.56 0.00; Rh 2.69 1.56 0.00; Rh 1.34 3.89 0.00; Rh -0.01 6.23 0.00; Rh -1.36 8.56 0.00; Rh 5.38 1.56 0.00; Rh 4.04 3.89 0.00; Rh 2.69 6.23 0.00; Rh 1.34 8.56 0.00; Rh 8.08 1.56 0.00; Rh 6.73 3.89 0.00; Rh 5.38 6.23 0.00; Rh 4.03 8.56 0.00"}, "layers": [{"copies": 1, "per_nm²": 1.0, "each_further_copy_eV": {"rev-vdW-DF2": -1.81, "r²SCAN+rVV10": -2.27, "optB88-vdW": -1.81, "RPBE": -1.2, "range": "1.07 eV, 60% of their mean size (0.46 eV without RPBE)", "signs": "agree"}, "in_rev-vdW-DF2": {"copies_by_their_bonds": {"P to 1 Rh": 1}, "bonds_to_the_slab_Å": {"P–Rh": "2.14"}, "mean_bader_charge_e": 0.08, "work_function_eV": 5.52, "largest_move_of_a_slab_atom_Å": 0.18, "the_last_copy's_wavenumbers_cm-1": "18 35 36 183 184 207 347 348 495 818 821 821", "structure_Å": "F 7.48 5.00 3.10; P 8.08 6.23 2.31; F 9.45 6.33 3.09; F 7.31 7.37 3.09"}}, {"copies": 2, "per_nm²": 2.0, "each_further_copy_eV": {"rev-vdW-DF2": -1.85, "r²SCAN+rVV10": -2.31, "optB88-vdW": -1.86, "RPBE": -1.19, "range": "1.12 eV, 62% of their mean size (0.46 eV without RPBE)", "signs": "agree"}, "mean_of_all_copies_eV": {"rev-vdW-DF2": -1.83, "r²SCAN+rVV10": -2.29, "optB88-vdW": -1.83, "RPBE": -1.19}, "in_rev-vdW-DF2": {"copies_by_their_bonds": {"P to 1 Rh": 2}, "bonds_to_the_slab_Å": {"P–Rh": "2.14"}, "to_the_nearest_other_copy_Å": "3.49", "mean_bader_charge_e": 0.08, "work_function_eV": 5.57, "largest_move_of_a_slab_atom_Å": 0.17, "the_last_copy's_wavenumbers_cm-1": "21 36 37 184 184 208 347 348 494 816 821 824", "structure_Å": "F 1.36 6.28 3.09; P -0.01 6.24 2.31; F -0.66 5.03 3.09; F -0.73 7.40 3.09; F 6.75 6.28 3.09; P 5.38 6.24 2.31; F 4.73 5.03 3.09; F 4.66 7.40 3.09"}}, {"copies": 3, "per_nm²": 3.0, "each_further_copy_eV": {"rev-vdW-DF2": -1.88, "r²SCAN+rVV10": -2.35, "optB88-vdW": -1.91, "RPBE": -1.19, "range": "1.16 eV, 63% of their mean size (0.47 eV without RPBE)", "signs": "agree"}, "mean_of_all_copies_eV": {"rev-vdW-DF2": -1.85, "r²SCAN+rVV10": -2.31, "optB88-vdW": -1.86, "RPBE": -1.19}, "in_rev-vdW-DF2": {"copies_by_their_bonds": {"P to 1 Rh": 3}, "bonds_to_the_slab_Å": {"P–Rh": "2.14"}, "to_the_nearest_other_copy_Å": "3.50", "mean_bader_charge_e": 0.09, "work_function_eV": 5.61, "largest_move_of_a_slab_atom_Å": 0.17, "the_last_copy's_wavenumbers_cm-1": "24 37 39 184 185 208 347 348 494 815 819 824", "structure_Å": "F 0.69 7.41 3.09; P -0.02 6.23 2.31; F 0.65 5.03 3.09; F -1.39 6.26 3.09; F 1.30 1.59 3.08; P 2.67 1.56 2.31; F 3.38 2.74 3.09; F 3.33 0.36 3.09; F 8.76 2.76 3.09; P 8.07 1.57 2.31; F 6.69 1.58 3.08; F 8.74 0.38 3.10"}}, {"copies": 4, "per_nm²": 4.0, "each_further_copy_eV": {"rev-vdW-DF2": -1.91, "r²SCAN+rVV10": -2.38, "optB88-vdW": -1.96, "RPBE": -1.17, "range": "1.21 eV, 65% of their mean size (0.47 eV without RPBE)", "signs": "agree"}, "mean_of_all_copies_eV": {"rev-vdW-DF2": -1.86, "r²SCAN+rVV10": -2.33, "optB88-vdW": -1.88, "RPBE": -1.19}, "in_rev-vdW-DF2": {"copies_by_their_bonds": {"P to 1 Rh": 4}, "bonds_to_the_slab_Å": {"P–Rh": "2.14"}, "to_the_nearest_other_copy_Å": "3.52", "mean_bader_charge_e": 0.1, "work_function_eV": 5.62, "largest_move_of_a_slab_atom_Å": 0.17, "the_last_copy's_wavenumbers_cm-1": "26 39 40 185 185 208 347 347 494 814 821 822", "structure_Å": "F 3.33 7.38 3.09; P 4.03 8.57 2.31; F 5.39 8.56 3.09; F 3.34 9.76 3.08; F -2.07 9.75 3.08; P -1.36 8.57 2.31; F -2.04 7.37 3.09; F 0.01 8.59 3.09; F 2.70 3.89 3.09; P 1.33 3.90 2.31; F 0.63 2.72 3.09; F 0.65 5.09 3.08; F 6.03 5.09 3.08; P 6.72 3.90 2.31; F 6.04 2.71 3.09; F 8.09 3.91 3.09"}}, {"copies": 5, "per_nm²": 5.0, "each_further_copy_eV": {"rev-vdW-DF2": -0.9, "r²SCAN+rVV10": -1.59, "optB88-vdW": -0.94, "RPBE": 0.55, "range": "2.14 eV, 215% of their mean size (0.69 eV without RPBE)", "signs": "differ, but only by RPBE's"}, "mean_of_all_copies_eV": {"rev-vdW-DF2": -1.67, "r²SCAN+rVV10": -2.18, "optB88-vdW": -1.7, "RPBE": -0.84}, "in_rev-vdW-DF2": {"copies_by_their_bonds": {"P to 1 Rh": 5}, "bonds_to_the_slab_Å": {"P–Rh": "2.14 to 2.15"}, "to_the_nearest_other_copy_Å": "2.58 to 2.67", "mean_bader_charge_e": 0.08, "work_function_eV": 5.68, "largest_move_of_a_slab_atom_Å": 0.21, "the_last_copy's_wavenumbers_cm-1": "73 83 134 172 178 203 352 360 490 802 812 822", "structure_Å": "F -3.32 9.11 3.28; P -4.32 8.39 2.31; F -5.65 8.90 2.98; F -4.31 6.97 2.99; F -0.40 4.88 3.10; P -0.40 6.24 2.30; F 0.58 7.05 3.24; F -1.74 6.81 2.91; F 5.58 2.53 3.28; P 4.80 1.61 2.28; F 3.35 2.07 2.74; F 4.88 0.28 3.11; F 4.57 5.11 2.72; P 3.22 5.79 2.26; F 3.26 6.98 3.28; F 2.27 4.82 3.08; F 8.00 0.98 3.33; P 8.54 2.00 2.26; F 8.02 3.33 2.92; F 10.02 2.11 2.80"}}, {"copies": 6, "per_nm²": 6.0, "each_further_copy_eV": {"rev-vdW-DF2": -0.28, "r²SCAN+rVV10": -1.11, "optB88-vdW": -0.34, "RPBE": 1.48, "range": "2.59 eV, 323% of their mean size (0.83 eV without RPBE)", "signs": "differ, but only by RPBE's"}, "mean_of_all_copies_eV": {"rev-vdW-DF2": -1.44, "r²SCAN+rVV10": -2.0, "optB88-vdW": -1.47, "RPBE": -0.45}, "in_rev-vdW-DF2": {"copies_by_their_bonds": {"P to 1 Rh": 6}, "bonds_to_the_slab_Å": {"P–Rh": "2.15"}, "to_the_nearest_other_copy_Å": "2.51", "mean_bader_charge_e": 0.08, "work_function_eV": 5.71, "largest_move_of_a_slab_atom_Å": 0.21, "the_last_copy's_wavenumbers_cm-1": "113 136 156 174 182 205 371 381 504 830 838 850", "structure_Å": "F -3.73 8.51 3.46; P -4.73 8.64 2.25; F -5.40 9.99 2.75; F -5.80 7.66 2.86; F -0.01 5.61 3.39; P -0.35 6.68 2.29; F 0.42 7.89 2.94; F -1.77 7.05 2.84; F 4.25 2.68 2.83; P 3.22 1.63 2.28; F 2.12 1.87 3.37; F 3.89 0.37 2.94; F 4.33 5.18 2.87; P 2.94 5.62 2.27; F 2.56 6.56 3.47; F 2.12 4.37 2.76; F 8.62 4.36 2.76; P 7.11 4.44 2.27; F 6.80 5.86 2.87; F 6.50 3.64 3.47; F 8.24 -0.35 2.84; P 7.85 1.06 2.28; F 6.42 1.13 2.93; F 8.61 1.90 3.38"}}, {"copies": 7, "per_nm²": 7.0, "each_further_copy_eV": {"rev-vdW-DF2": 1.2, "r²SCAN+rVV10": 0.31, "optB88-vdW": 1.14, "RPBE": 3.24, "range": "2.93 eV, 199% of their mean size (0.89 eV without RPBE)", "signs": "agree"}, "mean_of_all_copies_eV": {"rev-vdW-DF2": -1.06, "r²SCAN+rVV10": -1.67, "optB88-vdW": -1.1, "RPBE": 0.07}, "in_rev-vdW-DF2": {"copies_by_their_bonds": {"P to 1 Rh": 7}, "bonds_to_the_slab_Å": {"P–Rh": "2.15 to 2.19"}, "to_the_nearest_other_copy_Å": "2.40 to 2.41", "mean_bader_charge_e": 0.07, "work_function_eV": 5.69, "largest_move_of_a_slab_atom_Å": 0.33, "the_last_copy's_wavenumbers_cm-1": "125 151 179 182 216 230 385 396 515 833 835 848", "structure_Å": "F 2.16 3.53 2.69; P 2.16 2.05 2.19; F 0.70 1.71 2.66; F 2.87 1.49 3.47; F 3.86 -0.89 3.48; P 4.70 -0.55 2.20; F 5.99 -1.30 2.70; F 5.14 0.88 2.67; F -0.13 3.97 3.33; P -1.16 4.53 2.31; F -0.83 6.06 2.55; F -2.35 4.52 3.33; F 7.51 0.46 3.33; P 8.52 1.07 2.31; F 9.10 2.11 3.33; F 9.67 0.02 2.56; F 2.93 7.54 3.34; P 2.68 6.23 2.52; F 1.42 5.80 3.34; F 3.68 5.36 3.34; F 6.05 4.94 3.35; P 6.07 3.76 2.33; F 4.59 3.28 2.57; F 6.68 2.73 3.36; F 7.59 6.78 2.67; P 6.57 7.87 2.19; F 5.28 7.13 2.69; F 6.70 8.77 3.47"}}], "denser_layers": "With 8 copies PET-MAD's relaxations left no such layer: two copies came within bonding distance (42 starts); a copy rose out of contact with the slab (17 starts); a copy broke up (5 starts). DFT didn't try that count. Beyond 6 in the cell further copies are unbound against PF3(g) in every method, so those rows are forced packings. A real layer may saturate well before that.", "whether_the_methods_agree_on_further_copies": {"margin_eV": 0.05, "on_each_member's_sign": {"agree": 5, "disagree": 2}, "on_each_pair's_order": {"agree": 15, "disagree": 0, "too_close_to_tell": 6}}, "at_equilibrium": {"about": "Which of these counts, or none, has the lowest free energy under 10 Pa of PF3 as an ideal gas. Every copy is given the last one's harmonic vibrations, or the nearest row's where that copy isn't bound as most are, with modes under 50 cm⁻¹ raised to that. The entropy of their arrangement is left out, so it's rough, and it says nothing of how fast the layer forms, or of whether it reacts instead.", "°C": [200, 300, 400], "copies": {"rev-vdW-DF2": [4, 4, 4], "r²SCAN+rVV10": [4, 4, 4], "optB88-vdW": [4, 4, 4], "RPBE": [0, 0, 0]}, "the_next_lowest_in_rev-vdW-DF2": ["3, at +0.63 eV a cell", "3, at +0.39 eV a cell", "3, at +0.14 eV a cell"]}, "run_times": ["a search for a fragment's layers with the learned potential PET-MAD (96 atoms): 1,648 s on 16 vCPUs (AMD EPYC).", "anneals by molecular dynamics, and relaxations with a learned potential, and not DFT, 7 runs (68 to 92 atoms): 85 to 126 s each on one shared H100.", "relaxations with a learned potential, and not DFT, 7 runs (68 to 92 atoms): 1 to 2 s each on one shared H100.", "rev-vdW-DF2 relaxation of a slab in our DFT code, 31 runs (64 to 92 atoms): 27 to 146 s each on 16 vCPUs (AMD EPYC).", "rev-vdW-DF2 single point on a slab in our DFT code, with a search for lower electronic states, 9 runs (64 to 92 atoms): 21 to 321 s each on 16 vCPUs (AMD EPYC).", "r²SCAN+rVV10 single point on a slab in our DFT code, with a search for lower electronic states, 8 runs (64 to 92 atoms): 103 to 138 s each on 16 vCPUs (AMD EPYC).", "optB88-vdW single point on a slab in our DFT code, with a search for lower electronic states, 8 runs (64 to 92 atoms): 37 to 167 s each on 16 vCPUs (AMD EPYC, Intel Xeon).", "RPBE single point on a slab in our DFT code, with a search for lower electronic states, 8 runs (64 to 92 atoms): 26 to 44 s each on 16 vCPUs (AMD EPYC).", "rev-vdW-DF2 force constants of an adsorbate by finite differences in our DFT code, 7 runs (68 to 92 atoms): 240 to 264 s each on 16 vCPUs (AMD EPYC)."]}